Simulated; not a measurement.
{"material": "amorphous As₁₈Ge₁₄Se₆₈", "family": "selector and phase-change alloys", "design": {"base": "Se", "second": "Ge", "second_percent": 14, "third": "As", "third_percent": 18, "fourth": null, "fourth_percent": 0}, "nominal_atomic_percent": {"As": 18.0, "Ge": 14.0, "Se": 68.0}, "method": "One cell of this glass, which learned potentials quenched from the melt and DFT then relaxed. One cell's values scatter about the glass's. The melts were cooled under a load, which was chosen to bring six trial glasses near their measured densities. So fast a quench leaves more disorder than a real glass has, and the composition may really crystallise or unmix. VASP then calculated the cells in r²SCAN+rVV10 at one k-point, without spin. A cell counts as relaxed if no force is over 0.15 eV/Å. A learned potential proposes how the ions follow a strain or a field, and directions in which it slides are pinned. That can leave one cell's modulus a fifth too high. The moduli are Voigt's averages, an upper bound. Neighbours are counted within 0.4 Å of the sum of their covalent radii but not across four-membered rings, and their means are over the atoms. The mean bond length averages each kind of bond's median. The formation energy is from the elements' crystals and molecules, whose runs had their own cutoff and k-meshes, with no correction. The electrons' responses are plain r²SCAN's. The spectrum is of independent electrons on a finer mesh, with the empty bands raised by HSE06's shift. Tauc's line is fitted where α is 100,000 to 400,000 per cm. The index is at 1550 nm, from that spectrum alone. The index leaves out the defects' absorption, below the Tauc gap or under 0.25 eV in r²SCAN. A nearly gapless cell's index can be a fifth from the others'.", "check_against_measurements": {"summary": "Against measurements on chalcogenide films and glasses, this method's mean error, and its root-mean-square error in a change, were: density 3% low and 4% (32 cases, and 1 with no value); Young's modulus 14% low and 20% (32 cases); index 7% high and 11% (18 cases); dielectric constant κ 4% high and 24% (8 cases, and 2 with no value); Tauc gap 22% low and 29% (27 cases). Over amorphous materials of all sorts, they were 1% high and 2% for 50 bond lengths, and 1% high and 13% for 53 coordination numbers. Between like materials the Tauc gap did no better than predicting no change. There were too few cases to judge dielectric constant κ. No formation energy or thermal conductivity was compared.", "properties": {"density": {"bar": "met", "least_change_taken_as_resolved": "10%"}, "Young's modulus": {"bar": "missed, with an error in a change of 20%, against a bar of 13% and 44% for predicting no change", "least_change_taken_as_resolved": "22%"}, "refractive index": {"bar": "missed, with an error in a change of 11%, against a bar of 3.5% and 22% for predicting no change", "least_change_taken_as_resolved": "13%"}, "mean bond length": {"bar": "missed, with an error in a change of 2.7% among films, against a bar of 2% and 22% for predicting no change", "least_change_taken_as_resolved": "4%"}, "mean coordination number": {"bar": "missed, with an error in a change of 13% (15% among films), against a bar of 10% and 69% for predicting no change", "least_change_taken_as_resolved": "17%"}}, "failed": {"Tauc gap, between like materials": "an error in a change of 29%, against a bar of 9% and 24% for predicting no change"}}, "atoms_in_the_cell": {"As": 18, "Ge": 14, "Se": 68}, "density_g_per_cm3": 4.225, "youngs_modulus_gpa": 13.244, "mean_coordination": 2.46, "mean_bond_length_angstrom": 2.399, "formation_energy_ev_per_atom": -0.099, "static_dielectric_constant": 8.747, "refractive_index": 2.565, "tauc_gap_ev": 1.813, "bulk_modulus_gpa": 11.261, "shear_modulus_gpa": 5.078, "electronic_dielectric_constant": 6.462, "hse06_gap_between_levels_at_gamma_ev": 1.696, "failures": [], "structure_from_the_learned_potential": {"cubic_cell_side_angstrom": 14.502, "positions_angstrom": {"As": [[10.88, 9.779, 4.688], [4.739, 4.679, 9.787], [10.674, 2.987, 12.152], [9.364, 4.542, 2.037], [8.991, 5.163, 5.519], [11.499, 12.074, 3.915], [1.425, 8.885, 1.984], [2.823, 7.685, 9.635], [7.87, 3.173, 10.021], [13.794, 7.39, 4.6], [7.052, 2.339, 6.548], [5.234, 7.294, 4.237], [2.052, 11.877, 3.251], [8.002, 10.572, 9.519], [12.391, 10.841, 12.217], [4.3, 3.066, 0.106], [11.039, 9.808, 0.921], [10.594, 6.084, 10.924]], "Ge": [[14.233, 8.5, 13.405], [1.111, 3.992, 9.672], [8.375, 11.035, 14.283], [5.748, 13.733, 5.4], [14.368, 5.293, 0.595], [0.212, 1.448, 8.218], [2.192, 13.939, 6.11], [5.788, 4.41, 3.097], [3.705, 0.277, 13.354], [12.723, 2.657, 0.925], [3.871, 11.563, 11.929], [13.245, 0.23, 5.166], [0.467, 6.609, 7.393], [8.92, 7.679, 8.142]], "Se": [[9.44, 11.655, 5.031], [3.032, 10.014, 9.0], [6.47, 10.74, 1.135], [14.377, 10.857, 13.72], [6.085, 6.549, 2.089], [5.484, 9.793, 11.97], [2.852, 6.675, 7.443], [4.172, 0.736, 6.357], [6.154, 3.963, 11.567], [12.076, 14.083, 12.472], [13.585, 3.765, 13.46], [8.345, 6.633, 10.168], [7.683, 2.992, 2.853], [10.01, 9.754, 8.458], [7.859, 0.297, 5.549], [2.222, 1.862, 14.296], [1.615, 7.147, 12.773], [10.319, 2.594, 0.923], [9.276, 12.093, 10.916], [7.723, 12.578, 12.577], [8.781, 1.591, 11.581], [11.156, 3.952, 9.974], [0.049, 10.48, 3.176], [5.315, 5.107, 5.309], [7.491, 12.517, 8.207], [13.194, 0.317, 1.154], [14.1, 8.668, 6.659], [11.773, 0.881, 3.518], [14.198, 5.91, 9.511], [2.649, 11.685, 5.577], [5.222, 13.557, 3.08], [5.907, 11.689, 6.626], [12.692, 1.606, 7.047], [13.129, 7.333, 0.695], [14.228, 14.34, 13.45], [6.717, 8.037, 7.245], [13.013, 12.439, 5.781], [6.457, 1.642, 8.811], [2.124, 6.001, 0.254], [1.872, 10.73, 10.921], [9.242, 3.181, 6.917], [12.886, 8.596, 11.448], [7.352, 12.893, 2.42], [14.1, 5.237, 5.69], [14.379, 2.122, 10.46], [1.0, 0.654, 4.476], [5.71, 1.115, 14.263], [12.399, 13.83, 10.199], [5.448, 8.895, 14.098], [1.102, 13.76, 8.195], [10.5, 6.549, 6.801], [13.885, 4.001, 2.515], [5.074, 7.08, 10.183], [3.277, 0.381, 11.027], [1.476, 7.106, 3.619], [10.793, 4.769, 3.973], [7.306, 8.331, 4.969], [1.792, 3.131, 7.569], [13.104, 11.552, 10.047], [3.474, 10.053, 2.592], [3.395, 12.523, 14.046], [2.853, 4.303, 11.23], [10.159, 12.079, 0.946], [9.501, 9.027, 13.701], [3.891, 3.16, 2.485], [9.931, 8.71, 2.735], [4.811, 13.212, 10.466], [9.735, 5.085, 12.929]]}}, "structure_relaxed_by_dft": {"cubic_cell_side_angstrom": 14.487, "positions_angstrom": {"As": [[10.612, 9.775, 4.733], [4.61, 4.746, 9.897], [10.629, 2.832, 12.079], [9.441, 4.598, 1.973], [8.892, 5.241, 5.307], [11.637, 11.938, 3.868], [1.235, 8.699, 1.882], [2.715, 7.805, 9.739], [7.738, 3.137, 10.12], [13.661, 7.27, 4.63], [6.792, 2.493, 6.569], [5.083, 7.618, 4.436], [2.02, 11.732, 3.044], [8.196, 10.555, 9.591], [12.395, 10.736, 11.98], [4.241, 3.127, 0.347], [11.262, 9.717, 1.024], [10.581, 5.921, 10.673]], "Ge": [[14.162, 8.387, 13.348], [1.062, 3.904, 9.683], [8.677, 10.961, 14.204], [5.851, 13.728, 5.621], [14.317, 5.185, 0.575], [0.318, 1.404, 8.071], [2.235, 13.903, 5.842], [5.706, 4.722, 3.196], [3.659, 0.318, 13.599], [12.655, 2.57, 0.804], [3.887, 11.708, 12.009], [13.164, 0.158, 5.067], [0.412, 6.551, 7.469], [8.906, 7.744, 8.031]], "Se": [[9.356, 11.985, 4.881], [3.029, 10.103, 9.049], [6.68, 10.486, 0.924], [14.222, 10.727, 13.714], [5.762, 6.882, 2.212], [5.58, 10.042, 11.79], [2.797, 6.695, 7.592], [4.116, 0.859, 5.657], [6.08, 4.028, 11.648], [12.093, 13.999, 12.09], [13.57, 3.712, 13.358], [8.322, 6.545, 9.978], [7.534, 3.262, 2.718], [10.172, 9.72, 8.452], [7.847, 0.487, 5.691], [2.182, 1.864, 0.146], [1.568, 7.033, 12.772], [10.236, 2.594, 0.816], [9.552, 12.077, 10.922], [8.008, 12.57, 12.59], [8.617, 1.536, 11.681], [11.057, 3.71, 9.851], [0.0, 10.382, 3.167], [5.369, 5.402, 5.444], [7.527, 12.631, 8.595], [13.141, 0.22, 0.825], [13.968, 8.576, 6.687], [11.672, 0.664, 3.408], [14.067, 5.775, 9.537], [2.839, 11.661, 5.334], [5.812, 12.324, 3.669], [5.572, 12.115, 7.347], [12.759, 1.606, 6.912], [13.042, 7.218, 0.665], [14.191, 0.004, 13.177], [6.706, 8.411, 7.329], [12.879, 12.36, 5.857], [6.177, 1.812, 8.815], [2.087, 5.96, 0.318], [1.9, 10.961, 10.926], [8.901, 3.538, 7.024], [12.943, 8.462, 11.306], [7.996, 12.628, 2.964], [14.119, 5.155, 5.737], [14.331, 1.959, 10.316], [0.889, 0.455, 4.205], [5.66, 1.156, 0.044], [12.563, 13.666, 9.862], [5.784, 8.947, 13.838], [1.251, 13.705, 7.984], [10.396, 6.674, 6.536], [13.784, 3.865, 2.467], [4.914, 7.103, 10.438], [3.272, 0.545, 11.273], [1.336, 6.993, 3.6], [10.786, 4.537, 3.979], [7.165, 8.736, 5.036], [1.898, 3.149, 7.585], [13.239, 11.344, 9.824], [3.351, 9.883, 2.275], [3.385, 12.51, 14.185], [2.737, 4.198, 11.315], [10.488, 12.015, 0.854], [9.844, 8.959, 13.664], [3.844, 3.366, 2.716], [9.817, 8.772, 2.751], [4.929, 13.458, 10.772], [9.816, 5.015, 12.772]]}}, "run_times": ["melt and quench on a learned NEP in LAMMPS, and an anneal on PET-MAD-S 1.6, 6 runs (100 atoms): 838 to 1,051 s each on 4 vCPUs (AMD EPYC).", "r²SCAN+rVV10 relaxation in VASP, 6 runs (100 atoms): 551 to 1,561 s each on 16 vCPUs (AMD EPYC, Intel Xeon).", "r²SCAN response to a field in VASP, 4 runs (100 atoms): 1,511 to 2,165 s each on 16 vCPUs (AMD EPYC).", "r²SCAN+rVV10 force constants in VASP, 4 runs (100 atoms): 372 to 551 s each on 16 vCPUs (AMD EPYC, Intel Xeon).", "r²SCAN+rVV10 elastic constants in VASP, 6 runs (100 atoms): 614 to 1,094 s each on 16 vCPUs (AMD EPYC, Intel Xeon).", "HSE06 levels in VASP, 4 runs (100 atoms): 147 to 269 s each on 16 vCPUs (AMD EPYC).", "r²SCAN optical spectrum in VASP, 4 runs (100 atoms): 483 to 781 s each on 16 vCPUs (AMD EPYC, Intel Xeon)."]}